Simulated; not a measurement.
{"formula": "ScZr2Cu3Al3", "space_group": "Amm2", "property": "surface energy and work function", "of": {"face": "(1 3 1)", "terminations": ["CuAl, with Zr at 0.42 Å beneath it as cut", "2 Cu, with ScZr at 0.21 Å beneath it as cut"]}, "method": {"name": "r²SCAN on a slab", "program": "dft", "known_error": "In our r²SCAN tests, work functions were 0.2 eV too low on average and up to 0.7 (37 faces of 16 crystals), and five elements' mean surface energies within 21% of measurement; compounds' are untested."}, "notes": ["The surface stress is rough: in our test on one face of a metal, it went from 0.8 to 1.9 N/m with the mesh and the thickness.", "The slab's two sides differ, so its energy and stress are their means, and any pair of numbers is in the order of the terminations.", "The slab is bare and stoichiometric. A learned potential (PET-OMat) chose its cut and starting positions, from which r²SCAN relaxed it, with its middle held. A reconstruction may have been missed, and no other thickness was tried."], "values": {"mean_surface_energy_J_per_m2": 1.75, "work_function_eV": [4.4, 3.95], "mean_tensile_surface_stress_averaged_over_directions_N_per_m": 1.6, "outer_atoms_move_out_from_slab_middle_A": [{"Al": -0.06, "Cu": -0.01}, {"Cu": -0.16}]}, "structure": {"cell": {"a": 3.947, "b": 11.349, "c": 6.632}, "sites": [["Sc", "2a", 0, 0, 0], ["Zr", "4d", 0, 0.2088, 0.375], ["Cu", "2a", 0, 0, 0.5872], ["Cu", "4e", 0.5, 0.1658, 0.0819], ["Al", "2b", 0.5, 0, 0.34], ["Al", "4e", 0.5, 0.1241, 0.7039]], "relaxed_in": "r²SCAN", "starting_structure": "a calculated one from the Open Quantum Materials Database", "slab": {"atoms": 45, "thickness_A": 12.6, "surface_cell": {"a": 7.67, "b": 7.72, "gamma": 96.2}}}, "ground_state": {"method": "r²SCAN", "program": "dft", "energy_above_hull_meV_per_atom": 0, "magnetic_order": "none"}, "notes_on_the_results": {"notes": ["The cut breaks 10.2 Zr–Al (2.96 to 3.09 Å), 8.5 Cu–Al (2.52 to 2.57 Å), 8.5 Zr–Cu (2.76 to 2.81 Å), 5.1 Sc–Al (3.00 to 3.12 Å), 5.1 Sc–Zr (3.41 to 3.44 Å), 3.4 Al–Al (2.79 to 2.82 Å), 3.4 Sc–Cu (2.78 Å) and 1.7 Zr–Zr (3.45 Å) bonds per nm², for the two new faces together."]}, "run_times": {"this_property": ["The learned potential PET-OMat, first guess at the structure, which DFT may not use (9 atoms): 10 s on 4 vCPUs (AMD EPYC).", "The learned potential PET-OMat, screening and relaxations of candidate slabs, 3 runs (at most 112 atoms): from 47 s (1 face) to 4.7 min (12 faces) on 16 vCPUs, summing to 6.4 min.", "r²SCAN relaxation in a fixed cell, 5 runs (cell with vacuum): from 47 s (27 atoms, 60 k-points, 5 steps) to 2.5 min (54 atoms, 30 k-points, 5 steps) on 16 vCPUs, summing to 6.9 min.", "r²SCAN single point, 9 runs: from 33 s (9 atoms, 1,512 k-points) to 3.8 min (54 atoms, 70 k-points, cell with vacuum) on 16 vCPUs, summing to 11 min.", "Together these used 6.5 vCPU-hours.", "These runs were for 5 cuts of its faces together."]}}